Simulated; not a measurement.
{"formula": "LaPdSb2", "space_group": "P4/nmm", "property": "surface energy and work function", "of": {"face": "(1 0 0)", "termination": "LaPdSb2, with LaPdSb2 at 2.25 Å beneath it as cut"}, "method": {"name": "r²SCAN+rVV10 on a slab", "program": "dft", "known_error": "In our r²SCAN tests, work functions were 0.2 eV too low on average and up to 0.7 (37 faces of 16 crystals), and five elements' mean surface energies within 21% of measurement; compounds' are untested."}, "notes": ["The surface stress is rough: in our test on one face of a metal, it went from 0.8 to 1.9 N/m with the mesh and the thickness.", "The slab is bare and stoichiometric. A learned potential (PET-OMat) chose its cut and starting positions, from which r²SCAN+rVV10 relaxed it. A reconstruction may have been missed, and no other thickness was tried.", "The values leave out spin–orbit coupling."], "structure": {"origin_choice": 2, "cell": {"a": 4.502, "c": 10.105}, "sites": [["La", "2c", 0.25, 0.25, 0.2492], ["Pd", "2a", 0.75, 0.25, 0], ["Sb", "2b", 0.75, 0.25, 0.5], ["Sb", "2c", 0.25, 0.25, 0.8557]], "relaxed_in": "r²SCAN+rVV10", "starting_structure": "a calculated one from the Materials Project", "slab": {"atoms": 24, "thickness_A": 13.5, "surface_cell": {"a": 4.5, "b": 10.11, "gamma": 90.0}}}, "values": {"surface_energy_J_per_m2": 1.04, "work_function_eV": 3.84, "tensile_surface_stress_averaged_over_directions_N_per_m": 0.6, "outer_atoms_move_out_from_slab_middle_A": {"La": -0.13, "Pd": -0.26, "Sb": {"least": -0.19, "greatest": 0.35}}}, "ground_state": {"method": "r²SCAN+rVV10", "program": "dft", "energy_above_hull_meV_per_atom": 10, "magnetic_order": "none"}, "notes_on_the_results": {"notes": ["The cut breaks 13.2 La–Sb (3.35 to 3.39 Å), 4.4 La–Pd (3.38 Å), 4.4 Pd–Pd (3.18 Å), 4.4 Pd–Sb (2.68 Å) and 4.4 Sb–Sb (3.18 Å) bonds per nm², for the two new faces together."]}, "run_times": {"this_property": ["The learned potential PET-OMat, first guess at the structure, which DFT may not use (8 atoms): 11 s on 4 vCPUs (AMD EPYC).", "The learned potential PET-OMat, screening and relaxations of candidate slabs, 3 runs (at most 112 atoms): from 29 s (1 face) to 4.7 min (12 faces) on 16 vCPUs (AMD EPYC), summing to 6.0 min.", "r²SCAN+rVV10 relaxation in a fixed cell, 4 runs (cell with vacuum): from 21 s (16 atoms, 64 k-points, 5 steps) to 74 s (24 atoms, 32 k-points, 7 steps) on 16 vCPUs (AMD EPYC), summing to 4.0 min.", "r²SCAN+rVV10 single point, 8 runs: from 12 s (8 atoms, 1,008 k-points) to 76 s (32 atoms, 72 k-points, cell with vacuum) on 16 vCPUs (AMD EPYC), summing to 4.9 min.", "Together these used 4.0 vCPU-hours.", "These runs were for 4 cuts of its faces together."]}}